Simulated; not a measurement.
{"material": "Cmce CoGe₂(201) on Fm-3m NdS(100)", "family": "joints between two conductors", "design": {"substrate": "NdS", "film": "CoGe2", "fit": 1}, "method": "One abrupt interface between two stoichiometric slabs in vacuum, at 0 K, with the film strained to the substrate. Indices are on the axes of each space group's standard setting. Each crystal was relaxed beforehand in r²SCAN+rVV10 in VASP. The learned potential PET-MAD ranked its faces and endings, and with D3 chose the arrangement, and but for magnetic metals and some other magnets set the film's thinning and inner displacements and each slab's far face, which DFT holds as they are. r²SCAN+rVV10 in our DFT code (PAW, 480 eV, dipole correction) relaxed up to 6 Å on each side of the interface, and the same atoms of each slab alone, for up to three pairs of endings. The values are those of the pair with the highest work of separation less the cost of its two cuts, which is the potential's less what the bare slabs gain in DFT.", "check_against_measurements": {"summary": "The works were compared with published values for 30 pairs. The 6 pairs of solid elements, whose values rest on estimated surface energies, were 0.27 J/m² off (root mean square), but the 24 of a metal on a carbide, nitride or boride, mostly measured as liquid drops and then raised by 28% (the median by which the solid metals' calculated surface energies exceed their liquids' measured surface tensions), were 1.3 J/m² too high on average, and their differences hardly beat predicting none (1.15 against 1.26 J/m²). The work functions of 41 faces, nearly all of elements, were 0.31 eV off, and 0.11 eV too low on average. Works between other compounds, and the distance, are unchecked. About a fifth of the library was added after this comparison: most of its magnets, ordered alloys and semimetals, every crystal of over 24 atoms, and those with Pr, Nd or a noble gas.", "properties": {"work of separation": {"bar": "missed, with an error in a change of 1.18 J/m², against a bar of 0.45 and 1.44 for predicting no change", "least_change_taken_as_resolved": "1.45 J/m²"}, "contact potential": {"bar": "missed, with an error in a change of 0.41 eV, against a bar of 0.30 and 0.82 for predicting no change", "least_change_taken_as_resolved": "0.45 eV"}}}, "warnings": ["The 4f electrons of Nd are held in the core, as for a trivalent atom, by pslibrary's PAW files with an added f projector that was set by agreement with VASP.", "Nothing tests how far the two crystals would react in time, or whether this interface could be grown. Other faces, endings or oxygen contents can give very different values."], "substrate": {"formula": "NdS", "space_group": "Fm-3m", "lattice_lengths_A": [5.735, 5.735, 5.735], "face": "(100)", "cells_in_the_ending": 1, "outer_planes_before_relaxing": "NdS, NdS at 2.9 Å", "on_the_relaxed_bare_face": "each element's outermost atom lies at a depth of 0.0 Å for S and 0.4 Å for Nd", "bare_work_function_eV": 2.38}, "film": {"formula": "CoGe2", "space_group": "Cmce", "lattice_lengths_A": [10.748, 5.582, 5.584], "face": "(201)", "cells_in_the_ending": 1, "outer_planes_before_relaxing": "CoGe, CoGe₂ at 0.4 Å, Ge at 0.7 Å, CoGe at 2.1 Å", "on_the_relaxed_bare_face": "each element's outermost atom lies at a depth of 0.0 Å for Ge and 0.4 Å for Co", "note": "The lattice lengths are the unstrained crystal's, and the bare levels the strained film's.", "bare_work_function_eV": 4.85}, "fit": "3 cells of CoGe₂(201) on 8 of NdS(100), with [13-2] along [001], in 131.6 Å² and 188 atoms; the film is strained by +4.7% and −3.1% in the plane and −0.2% along its normal", "values": {"work_of_separation_J_per_m2": 1.58, "shortest_distance_across_A": 2.71, "contact_potential_eV": 2.47}, "standard_errors": {}, "definitions": {"work_of_separation_J_per_m2": "The energy to part the interface into two relaxed slabs, with the film still strained.", "shortest_distance_across_A": "The shortest distance between an atom of the substrate and one of the film.", "contact_potential_eV": "The film's work function less the substrate's, on the bare faces that join."}, "search": ["the learned potential PET-MAD, with D3's dispersion, relaxed 32 placings, and has a work of separation of 1.81 J/m² for this one", "NdS ends, before relaxing and in one cell of its face, in NdS, NdS at 2.9 Å", "CoGe₂ ends, before relaxing and in one cell of its face, in CoGe, CoGe₂ at 0.4 Å, Ge at 0.7 Å, CoGe at 2.1 Å", "the potential has no spin, and was given La in place of Nd"], "other_endings": [], "bonding": "shortest distance across 2.71 Å (Co–Nd, the film's atom first); contacts within 1.17 times their covalent radii and 0.7 Å of both atoms' shortest: Co–Nd 7.6 per nm² at 2.71–3.65 Å, Ge–Nd 12.2 per nm² at 3.09–3.46 Å", "structure": {"cell_A": [[8.111, 8.111, 0.0], [-8.111, 8.111, 0.0], [0.0, 0.0, 38.4]], "symbols": "Nd S Nd S Nd S Nd S Nd S Nd S Nd S Nd S Nd S Nd S Nd S Nd S Nd S Nd S Nd S Nd S Nd S Nd S Nd S Nd S Nd S Nd S Nd S Nd S Nd S Nd S Nd S Nd S Nd S Nd S Nd S Nd S Nd S Nd S Nd S Nd S Nd S Nd S Nd S Nd S Ge Co Ge Ge Co Ge Ge Co Ge Ge Co Ge Ge Co Ge Ge Co Ge Ge Co Ge Ge Co Ge Ge Co Ge Ge Co Ge Ge Co Ge Ge Co Ge Ge Co Ge Ge Co Ge Ge Co Ge Ge Co Ge Ge Co Ge Ge Co Ge Ge Co Ge Ge Co Ge Ge Co Ge Ge Co Ge Ge Co Ge Ge Co Ge Ge Co Ge Ge Co Ge Ge Co Ge Ge Co Ge Ge Co Ge Ge Co Ge Ge Co Ge Ge Co Ge Ge Co Ge Ge Co Ge Ge Co Ge Ge Co Ge", "substrate_atoms": 80, "positions_from_the_learned_potential_A": [[-4.06, 4.06, 6.93], [-2.03, 6.09, 6.67], [-2.03, 6.09, 9.74], [-4.06, 4.06, 9.76], [-4.06, 4.06, 12.7], [-2.03, 6.08, 12.7], [-2.03, 6.09, 15.65], [-4.06, 8.11, 15.69], [-4.05, 4.1, 19.22], [-2.07, 6.12, 18.46], [-4.06, 8.12, 6.93], [-2.03, 10.15, 6.67], [-2.03, 10.14, 9.74], [-4.06, 8.12, 9.76], [-4.06, 8.11, 12.7], [-2.03, 10.14, 12.7], [-2.03, 10.13, 15.68], [-4.05, 12.16, 15.74], [-4.04, 8.1, 19.56], [-2.04, 10.11, 18.5], [-0.0, 0.01, 6.93], [2.03, 2.04, 6.67], [2.03, 2.03, 9.74], [-0.0, 0.01, 9.76], [0.0, 0.0, 12.7], [2.03, 2.03, 12.7], [-6.08, 10.13, 15.68], [0.0, 4.06, 15.76], [0.01, 16.21, 19.11], [-6.08, 10.12, 18.52], [-0.0, 4.06, 6.93], [2.03, 6.09, 6.67], [2.03, 6.09, 9.74], [-0.0, 4.06, 9.76], [0.0, 4.06, 12.7], [2.03, 6.08, 12.7], [2.03, 6.08, 15.65], [0.0, 8.11, 15.73], [-0.02, 4.11, 19.11], [2.05, 6.08, 18.49], [-0.0, 8.12, 6.93], [2.03, 10.15, 6.67], [2.03, 10.14, 9.74], [-0.0, 8.12, 9.76], [0.0, 8.11, 12.7], [2.03, 10.14, 12.7], [2.03, 10.14, 15.66], [0.0, 12.16, 15.73], [-0.05, 8.09, 19.34], [2.05, 10.15, 18.47], [-0.0, 12.17, 6.93], [-6.08, 6.09, 6.67], [-6.08, 6.09, 9.74], [-0.0, 12.17, 9.76], [-0.0, 12.17, 12.7], [-6.08, 6.08, 12.7], [2.03, 14.19, 15.64], [-0.0, 16.22, 15.75], [0.02, 12.11, 19.34], [2.03, 14.19, 18.46], [4.06, 4.06, 6.93], [6.08, 6.09, 6.67], [6.08, 6.09, 9.74], [4.06, 4.06, 9.76], [4.06, 4.06, 12.7], [6.08, 6.08, 12.7], [-2.02, 14.18, 15.66], [4.06, 8.11, 15.73], [-4.03, 12.12, 19.31], [-2.01, 14.16, 18.49], [4.06, 8.12, 6.93], [-2.03, 2.04, 6.67], [-2.03, 2.03, 9.74], [4.06, 8.12, 9.76], [4.06, 8.11, 12.7], [-2.03, 2.03, 12.7], [-2.03, 2.03, 15.65], [-4.05, 4.06, 15.73], [4.05, 8.09, 19.13], [6.07, 10.14, 18.49], [-3.53, 12.16, 31.73], [-1.63, 10.75, 31.39], [0.41, 14.76, 31.48], [0.44, 12.03, 31.46], [2.5, 5.26, 31.29], [-3.84, 9.6, 31.23], [2.74, 3.36, 29.92], [4.38, 5.25, 29.5], [6.46, 6.63, 29.53], [-1.65, 12.1, 29.5], [0.43, 13.4, 29.39], [-6.1, 8.82, 29.19], [0.67, 15.25, 27.91], [2.29, 2.57, 27.65], [-3.76, 9.32, 27.57], [-3.77, 11.98, 27.56], [-1.68, 10.67, 27.53], [-0.1, 12.54, 27.23], [-1.45, 14.24, 26.0], [0.15, 10.71, 25.71], [-5.88, 9.34, 25.67], [2.23, 3.97, 25.68], [4.28, 5.29, 25.57], [-2.2, 11.53, 25.33], [-3.56, 9.84, 24.07], [-1.97, 13.37, 23.81], [0.14, 12.02, 23.7], [0.12, 14.66, 23.78], [2.19, 2.61, 23.72], [3.86, 4.43, 23.32], [-5.87, 9.03, 22.02], [-4.06, 10.64, 21.89], [-1.97, 12.0, 21.77], [6.11, 6.61, 21.78], [0.07, 10.59, 21.8], [1.93, 3.79, 21.63], [4.58, 9.45, 31.73], [6.48, 8.05, 31.39], [0.41, 3.95, 31.48], [0.44, 1.22, 31.46], [2.5, 10.67, 31.29], [4.27, 6.9, 31.23], [2.74, 8.77, 29.92], [4.38, 10.66, 29.5], [-1.65, 3.92, 29.53], [6.46, 9.39, 29.5], [0.43, 2.59, 29.39], [2.02, 6.12, 29.19], [0.67, 4.44, 27.91], [2.29, 7.97, 27.65], [4.36, 6.62, 27.57], [4.34, 9.28, 27.56], [6.43, 7.96, 27.53], [-0.1, 1.73, 27.23], [-1.45, 3.43, 25.99], [-7.96, 8.0, 25.71], [2.23, 6.63, 25.66], [2.25, 9.39, 25.69], [4.3, 10.71, 25.56], [5.91, 8.84, 25.31], [4.56, 7.15, 24.05], [-1.97, 2.59, 23.78], [0.11, 1.22, 23.71], [0.1, 3.9, 23.73], [2.25, 8.02, 23.75], [3.81, 9.91, 23.3], [2.23, 6.41, 21.92], [4.07, 8.01, 21.89], [6.17, 9.31, 21.78], [-1.98, 3.96, 21.73], [0.06, 15.98, 21.77], [1.91, 9.12, 21.57], [-3.53, 6.75, 31.73], [-1.63, 5.34, 31.39], [0.41, 9.36, 31.48], [0.44, 6.62, 31.46], [-5.61, 7.96, 31.29], [-3.84, 4.19, 31.23], [-5.37, 6.07, 29.92], [-3.73, 7.96, 29.5], [-1.65, 9.33, 29.53], [-1.65, 6.69, 29.5], [0.43, 7.99, 29.39], [2.02, 11.53, 29.19], [0.67, 9.84, 27.91], [2.29, 13.38, 27.65], [-3.76, 3.92, 27.57], [-3.77, 6.58, 27.56], [-1.68, 5.26, 27.53], [-0.1, 7.13, 27.23], [-1.45, 8.84, 26.01], [0.14, 5.29, 25.71], [2.23, 12.04, 25.66], [-5.87, 6.67, 25.67], [-3.82, 7.99, 25.59], [-2.21, 6.13, 25.32], [-3.55, 4.47, 23.99], [-1.97, 7.99, 23.84], [0.14, 6.66, 23.75], [0.13, 9.26, 23.79], [2.22, 13.4, 23.72], [-4.34, 7.25, 23.33], [2.24, 11.79, 21.91], [-4.06, 5.4, 21.87], [-1.94, 6.63, 21.75], [-1.97, 9.33, 21.76], [0.08, 5.3, 21.8], [-6.23, 6.36, 21.54]], "relaxed_positions_A": [[-4.06, 4.06, 6.93], [-2.03, 6.09, 6.67], [-2.03, 6.09, 9.74], [-4.06, 4.06, 9.76], [-4.06, 4.06, 12.7], [-2.03, 6.08, 12.7], [-2.03, 6.08, 15.59], [-4.06, 8.1, 15.61], [-4.03, 4.13, 19.13], [-2.07, 6.12, 18.39], [-4.06, 8.12, 6.93], [-2.03, 10.15, 6.67], [-2.03, 10.14, 9.74], [-4.06, 8.12, 9.76], [-4.06, 8.11, 12.7], [-2.03, 10.14, 12.7], [-2.03, 10.13, 15.6], [-4.06, 12.15, 15.66], [-4.04, 8.08, 19.51], [-2.04, 10.08, 18.4], [-0.0, 0.01, 6.93], [2.03, 2.04, 6.67], [2.03, 2.03, 9.74], [-0.0, 0.01, 9.76], [0.0, 0.0, 12.7], [2.03, 2.03, 12.7], [-6.09, 10.13, 15.6], [-0.01, 4.05, 15.69], [-0.01, 16.18, 18.93], [-6.08, 10.07, 18.42], [-0.0, 4.06, 6.93], [2.03, 6.09, 6.67], [2.03, 6.09, 9.74], [-0.0, 4.06, 9.76], [0.0, 4.06, 12.7], [2.03, 6.08, 12.7], [2.02, 6.07, 15.6], [0.0, 8.1, 15.66], [-0.05, 4.08, 18.98], [2.02, 6.06, 18.42], [-0.0, 8.12, 6.93], [2.03, 10.15, 6.67], [2.03, 10.14, 9.74], [-0.0, 8.12, 9.76], [0.0, 8.11, 12.7], [2.03, 10.14, 12.7], [2.03, 10.13, 15.59], [-0.0, 12.15, 15.66], [-0.06, 8.08, 19.28], [2.04, 10.15, 18.39], [-0.0, 12.17, 6.93], [-6.08, 6.09, 6.67], [-6.08, 6.09, 9.74], [-0.0, 12.17, 9.76], [0.0, 12.17, 12.7], [-6.08, 6.08, 12.7], [2.02, 14.19, 15.57], [-0.01, 16.21, 15.66], [0.01, 12.09, 19.19], [2.03, 14.19, 18.37], [4.06, 4.06, 6.93], [6.08, 6.09, 6.67], [6.08, 6.09, 9.74], [4.06, 4.06, 9.76], [4.06, 4.06, 12.7], [6.08, 6.08, 12.7], [-2.03, 14.18, 15.58], [4.05, 8.1, 15.66], [-4.03, 12.05, 19.18], [-2.04, 14.16, 18.4], [4.06, 8.12, 6.93], [-2.03, 2.04, 6.67], [-2.03, 2.03, 9.74], [4.06, 8.12, 9.76], [4.06, 8.11, 12.7], [-2.03, 2.03, 12.7], [-2.03, 2.02, 15.58], [-4.06, 4.05, 15.66], [4.01, 8.07, 19.0], [6.04, 10.1, 18.39], [-3.56, 12.18, 31.66], [-1.66, 10.77, 31.31], [0.38, 14.78, 31.4], [0.41, 12.05, 31.39], [2.48, 5.28, 31.22], [-3.87, 9.62, 31.16], [2.71, 3.39, 29.85], [4.35, 5.27, 29.43], [6.43, 6.65, 29.46], [-1.68, 12.12, 29.43], [0.4, 13.42, 29.32], [-6.12, 8.84, 29.12], [0.64, 15.27, 27.84], [2.26, 2.59, 27.57], [-3.78, 9.35, 27.5], [-3.8, 12.0, 27.49], [-1.71, 10.69, 27.46], [-0.13, 12.56, 27.16], [-1.46, 14.26, 25.91], [0.12, 10.71, 25.65], [-5.89, 9.36, 25.59], [2.22, 3.99, 25.58], [4.33, 5.29, 25.49], [-2.2, 11.55, 25.23], [-3.58, 9.86, 23.98], [-2.0, 13.38, 23.67], [0.12, 12.03, 23.59], [0.13, 14.67, 23.7], [2.22, 2.64, 23.6], [3.87, 4.44, 23.19], [-5.82, 9.02, 21.98], [-4.07, 10.63, 21.75], [-1.95, 12.01, 21.59], [6.13, 6.66, 21.72], [0.09, 10.56, 21.68], [1.89, 3.76, 21.48], [4.55, 9.47, 31.66], [6.45, 8.07, 31.31], [0.38, 3.97, 31.4], [0.41, 1.24, 31.39], [2.48, 10.69, 31.22], [4.24, 6.92, 31.16], [2.71, 8.79, 29.85], [4.35, 10.68, 29.43], [-1.68, 3.94, 29.46], [6.43, 9.42, 29.43], [0.4, 2.61, 29.32], [1.99, 6.14, 29.12], [0.64, 4.46, 27.84], [2.26, 8.0, 27.57], [4.33, 6.64, 27.5], [4.31, 9.3, 27.49], [6.4, 7.98, 27.46], [-0.13, 1.75, 27.16], [-1.46, 3.46, 25.89], [-7.99, 8.01, 25.64], [2.24, 6.65, 25.6], [2.25, 9.41, 25.6], [4.32, 10.76, 25.46], [5.91, 8.88, 25.21], [4.55, 7.17, 23.98], [-2.0, 2.62, 23.63], [0.11, 1.25, 23.62], [0.09, 3.92, 23.64], [2.32, 8.04, 23.66], [3.84, 9.91, 23.15], [2.33, 6.36, 21.92], [4.12, 8.01, 21.72], [6.23, 9.34, 21.64], [-1.96, 4.03, 21.55], [0.11, 15.99, 21.63], [1.89, 9.04, 21.48], [-3.56, 6.77, 31.66], [-1.66, 5.37, 31.31], [0.38, 9.38, 31.4], [0.41, 6.65, 31.39], [-5.64, 7.98, 31.22], [-3.87, 4.21, 31.16], [-5.4, 6.09, 29.85], [-3.76, 7.98, 29.43], [-1.68, 9.35, 29.46], [-1.68, 6.71, 29.43], [0.4, 8.01, 29.32], [1.99, 11.55, 29.12], [0.64, 9.87, 27.84], [2.26, 13.4, 27.57], [-3.78, 3.94, 27.5], [-3.8, 6.6, 27.49], [-1.71, 5.28, 27.46], [-0.13, 7.16, 27.16], [-1.47, 8.86, 25.94], [0.12, 5.32, 25.64], [2.22, 12.06, 25.59], [-5.88, 6.68, 25.58], [-3.78, 8.01, 25.51], [-2.21, 6.15, 25.23], [-3.54, 4.49, 23.87], [-1.98, 8.02, 23.72], [0.16, 6.69, 23.68], [0.15, 9.28, 23.71], [2.24, 13.37, 23.61], [-4.34, 7.22, 23.28], [2.26, 11.76, 21.8], [-4.07, 5.47, 21.73], [-1.91, 6.68, 21.66], [-1.98, 9.35, 21.66], [0.12, 5.37, 21.71], [-6.25, 6.35, 21.44]], "largest_force_eV_per_A": 0.046}, "run_times": ["structure search with the learned potential PET-MAD and D3 (188 atoms): 304 s on 16 vCPUs (AMD EPYC).", "r²SCAN+rVV10 relaxation of a slab in our DFT code, 3 runs (80 to 188 atoms): 114 to 690 s each on 16 vCPUs (AMD EPYC).", "r²SCAN+rVV10 single point of a slab in our DFT code (188 atoms): 464 s on 60 vCPUs (AMD EPYC).", "r²SCAN+rVV10 single point of a slab in our DFT code, 2 runs (80 to 108 atoms): 109 to 214 s each on 16 vCPUs (AMD EPYC)."]}